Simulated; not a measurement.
{"formula": "Si2CN4", "space_group": "Aea2", "property": "a dopant's or impurity's charge states, levels and formation energy", "of": {"defect": "Sr on C's site"}, "series": ["Guests on C's site in Si2CN4 (Aea2)", "Sr on C's site in different crystals"], "results": {"r²SCAN": {"method": {"name": "r²SCAN supercell at one k-point, searched from several starting structures in PBEsol, corrected for its size, and set against HSE06's band edges", "program": "VASP 6.6.1 for the supercells and the alignment of the band edges, and our DFT code for the host's permittivities, gap in HSE06 and competing phases, with our own scripts for the search, the relaxations and the size correction", "known_error": "As it's run here, against 16 measured levels of s and p elements on a site (12 in Si or Ge), this method was 0.09 eV off on average, or 7% of the gap (34% at worst), where guessing mid-gap is 31% off. That passed our mark. It gave no value for 2 more. The tests of the method as it's run here weren't blind: the calculation, and our rules for which values count, were refined after results on those cases had been seen, though nothing was fitted to them. Formation energies were checked only for 8 interstitial 3d metals in Si, and were 0.43 eV (16%) from measured ones on average, and mostly too low.", "formation_energies": "They are VASP's, and aren't shifted to our DFT code's, since no repeat in that code gave one. Only one of the host's elements is set by our DFT code's formation energy of the host. VASP's PAW files here are lighter, and on 247 binary compounds such files' formation energies differed from our DFT code's by 2% on average, but by up to 0.6 eV an ion in oxides."}, "values": {"stable_charges": null, "transition_levels": null, "formation_energy_with_fermi_level_at_valence_band_top_eV": null, "formation_energy_with_fermi_level_in_mid_gap_eV": null}}, "HSE06": {"method": {"name": "HSE06 supercell at one k-point, with the atoms relaxed from where r²SCAN left them after a search in PBEsol, and corrected for its size", "program": "Our DFT code, after the semilocal runs in VASP 6.6.1, with our own scripts for the search, the relaxations and the size correction", "known_error": "As it's run here, against 18 measured levels of s and p elements on a site (13 in Si or Ge), this method was 0.08 eV off on average, or 9% of the gap (36% at worst), and mostly too high, where guessing mid-gap is 32% off. That passed our mark. The tests of the method as it's run here weren't blind: the calculation, and our rules for which values count, were refined after results on those cases had been seen, though nothing was fitted to them."}, "values": {"stable_charges": null, "transition_levels": null}}, "DD-RSH-CAM": {"method": {"name": "DD-RSH-CAM supercell at one k-point, with the atoms relaxed from where r²SCAN left them after a search in PBEsol, and corrected for its size", "program": "Our DFT code, after the semilocal runs in VASP 6.6.1, with our own scripts for the search, the relaxations and the size correction", "known_error": "As it's run here, against 16 measured levels of s and p elements on a site (13 in Si or Ge), this method was 0.10 eV off on average, or 10% of the gap (42% at worst), and mostly too high, where guessing mid-gap is 31% off. That passed our mark. It gave no value for 2 more. The tests of the method as it's run here weren't blind: the calculation, and our rules for which values count, were refined after results on those cases had been seen, though nothing was fitted to them."}, "values": {"stable_charges": null, "transition_levels": null}}}, "explaining_quantities": {"about": "These are for the first supercell, and the charges that came out stable, except those whose energy is only an estimate. Each functional relaxes from the last one's structure, and stops once it's predicted to gain under 8 meV more (16 in r²SCAN, after its first step), so distances may be a few hundredths of an Å off its own minimum, or still the last one's. One k-point can split bonds that should be equal, by as much as 6% for a soft centre in a narrow gap, and so a splitting of that size doesn't show a real distortion. A guest's move off its site may be false too. Orbitals are Kohn–Sham ones at the supercell's one k-point, which misses the band edges, and count from that functional's own valence-band top with no correction for the cell's charge, so they aren't transition levels. The nearest atoms needn't all be bonded.", "host_band_edges_on_r²SCAN's_structure_with_the_mean_potentials_aligned": {"r²SCAN": {"valence_band_top_eV": 0.0, "conduction_band_bottom_eV": 4.94}, "HSE06": {"valence_band_top_eV": -0.61, "conduction_band_bottom_eV": 5.17}}, "r²SCAN": {"moments_and_shares": "within VASP's atomic spheres", "nearest_atoms_of_the_replaced_atom_Å": {"N": [1.21, 1.21]}, "by_charge": {"+4": {"is_settled": false, "nearest_atoms_Å": {"C": [2.63, 2.65, 2.66], "N": [2.65, 2.68, 2.69, 2.77, 2.84, 2.87, 2.94]}, "guest_off_its_site_Å": 3.07, "largest_move_of_a_host_atom_Å": 1.18, "the_cell's_moment_μB": 0, "highest_filled_orbital": {"eV": 0.02, "percent_on_the_guest": 0}, "lowest_empty_orbital": {"eV": 2.29, "percent_on_the_guest": 2}}, "+3": {"is_settled": false, "nearest_atoms_Å": {"C": [2.65, 2.66, 2.92], "N": [2.66, 2.72, 2.73, 2.77, 2.78, 2.79, 2.79, 3.1, 3.28]}, "guest_off_its_site_Å": 2.57, "largest_move_of_a_host_atom_Å": 1.36, "the_cell's_moment_μB": 1, "moment_on_the_guest_μB": 0.03, "highest_filled_orbital": {"eV": 0.97, "percent_on_the_guest": 5}, "lowest_empty_orbital": {"eV": 2.81, "percent_on_the_guest": 1}}, "+2": {"is_settled": false, "nearest_atoms_Å": {"N": [2.54, 2.76, 2.79, 2.8, 2.82, 2.82, 2.92, 3.03], "C": [2.67, 2.68, 3.03]}, "guest_off_its_site_Å": 2.41, "largest_move_of_a_host_atom_Å": 1.34, "the_cell's_moment_μB": 0, "highest_filled_orbital": {"eV": 1.15, "percent_on_the_guest": 8}, "lowest_empty_orbital": {"eV": 2.91, "percent_on_the_guest": 2}}, "+1": {"is_settled": false, "nearest_atoms_Å": {"N": [2.4, 2.63, 2.75, 2.79, 2.81, 2.86, 2.89], "C": [2.67, 2.71, 2.97]}, "guest_off_its_site_Å": 2.52, "largest_move_of_a_host_atom_Å": 0.64, "the_cell's_moment_μB": 1, "moment_on_the_guest_μB": -0.01, "highest_filled_orbital": {"eV": 1.37}, "lowest_empty_orbital": {"eV": 3.01, "percent_on_the_guest": 2}}, "0": {"is_settled": false, "nearest_atoms_Å": {"N": [2.36, 2.43, 2.71, 2.78, 2.89, 2.94], "C": [2.69, 2.74]}, "guest_off_its_site_Å": 2.39, "largest_move_of_a_host_atom_Å": 0.68, "the_cell's_moment_μB": 0, "highest_filled_orbital": {"eV": 2.24, "percent_on_the_guest": 2}, "lowest_empty_orbital": {"eV": 4.62, "percent_on_the_guest": 8}}, "-1": {"is_settled": false, "nearest_atoms_Å": {"N": [2.35, 2.39, 2.8, 2.88], "C": [2.83, 2.83, 2.86]}, "guest_off_its_site_Å": 1.96, "largest_move_of_a_host_atom_Å": 1.69, "the_cell's_moment_μB": 1, "moment_on_the_guest_μB": 0.0, "highest_filled_orbital": {"eV": 0.92, "percent_on_the_guest": 8}, "lowest_empty_orbital": {"eV": 2.61, "percent_on_the_guest": 8}}, "-2": {"is_settled": false, "nearest_atoms_Å": {"N": [2.19, 2.43]}, "guest_off_its_site_Å": 1.85, "largest_move_of_a_host_atom_Å": 1.71, "the_cell's_moment_μB": 0, "highest_filled_orbital": {"eV": 2.2}, "lowest_empty_orbital": {"eV": 4.89, "percent_on_the_guest": 1}}}}, "HSE06": {"moments_and_shares": "Hirshfeld's and Voronoi's, in our DFT code", "nearest_atoms_of_the_replaced_atom_Å": {"N": [1.2, 1.2]}, "by_charge": {"+4": {"is_settled": false, "nearest_atoms_Å": {"C": [2.62, 2.65, 2.66], "N": [2.62, 2.65, 2.71, 2.73, 2.89, 2.92, 2.93, 3.17]}, "guest_off_its_site_Å": 3.09, "largest_move_of_a_host_atom_Å": 0.93, "the_cell's_moment_μB": 0, "highest_filled_orbital": {"eV": -0.04, "percent_on_the_guest": 0}, "lowest_empty_orbital": {"eV": 4.22, "percent_on_the_guest": 4}}, "+3": {"is_settled": false, "nearest_atoms_Å": {"C": [2.62, 2.63, 2.92], "N": [2.64, 2.7, 2.71, 2.74, 2.77, 2.78, 2.78, 3.08]}, "guest_off_its_site_Å": 2.56, "largest_move_of_a_host_atom_Å": 1.38, "the_cell's_moment_μB": 1, "moment_on_the_guest_μB": 0.06, "highest_filled_orbital": {"eV": 1.04, "percent_on_the_guest": 4}, "lowest_empty_orbital": {"eV": 4.0, "percent_on_the_guest": 8}}, "+2": {"is_settled": false, "nearest_atoms_Å": {"N": [2.58, 2.75, 2.77, 2.78, 2.79, 2.83, 2.94, 3.14], "C": [2.64, 2.66, 3.06]}, "guest_off_its_site_Å": 2.36, "largest_move_of_a_host_atom_Å": 1.53, "the_cell's_moment_μB": 0, "highest_filled_orbital": {"eV": 1.31, "percent_on_the_guest": 5}, "lowest_empty_orbital": {"eV": 4.07, "percent_on_the_guest": 6}}, "+1": {"is_settled": false, "nearest_atoms_Å": {"N": [2.38, 2.61, 2.74, 2.77, 2.82, 2.84, 2.87], "C": [2.65, 2.68]}, "guest_off_its_site_Å": 2.5, "largest_move_of_a_host_atom_Å": 0.63, "the_cell's_moment_μB": 1, "moment_on_the_guest_μB": 0.01, "highest_filled_orbital": {"eV": 1.41, "percent_on_the_guest": 6}, "lowest_empty_orbital": {"eV": 4.07, "percent_on_the_guest": 1}}, "0": {"is_settled": false, "nearest_atoms_Å": {"N": [2.34, 2.41, 2.69, 2.76, 2.9], "C": [2.67, 2.72]}, "guest_off_its_site_Å": 2.37, "largest_move_of_a_host_atom_Å": 0.66, "the_cell's_moment_μB": 0, "highest_filled_orbital": {"eV": 2.33, "percent_on_the_guest": 1}, "lowest_empty_orbital": {"eV": 5.55, "percent_on_the_guest": 5}}, "-1": {"is_settled": false, "nearest_atoms_Å": {"N": [2.34, 2.39, 2.8, 2.87], "C": [2.83, 2.83, 2.86]}, "guest_off_its_site_Å": 1.96, "largest_move_of_a_host_atom_Å": 1.71, "the_cell's_moment_μB": 1, "moment_on_the_guest_μB": 0.04, "highest_filled_orbital": {"eV": 0.86, "percent_on_the_guest": 4}, "lowest_empty_orbital": {"eV": 3.64, "percent_on_the_guest": 5}}, "-2": {"is_settled": false, "nearest_atoms_Å": {"N": [2.2, 2.43]}, "guest_off_its_site_Å": 1.86, "largest_move_of_a_host_atom_Å": 1.75, "the_cell's_moment_μB": 0, "highest_filled_orbital": {"eV": 2.29, "percent_on_the_guest": 4}, "lowest_empty_orbital": {"eV": 5.79, "percent_on_the_guest": 1}}}}, "DD-RSH-CAM": {"moments_and_shares": "Hirshfeld's and Voronoi's, in our DFT code", "nearest_atoms_of_the_replaced_atom_Å": {"N": [1.19, 1.19]}, "by_charge": {"+4": {"is_settled": false, "nearest_atoms_Å": {"N": [2.59, 2.61, 2.69, 2.73, 2.92, 2.93, 2.94, 3.17], "C": [2.6, 2.64, 2.65]}, "guest_off_its_site_Å": 3.11, "largest_move_of_a_host_atom_Å": 1.06, "the_cell's_moment_μB": 0, "highest_filled_orbital": {"eV": -0.07, "percent_on_the_guest": 0}, "lowest_empty_orbital": {"eV": 6.17, "percent_on_the_guest": 7}}, "+3": {"is_settled": false, "nearest_atoms_Å": {"N": [2.6, 2.66, 2.69, 2.7, 2.76, 2.82, 2.82, 2.97], "C": [2.62, 2.63, 2.99]}, "the_cell's_moment_μB": 1, "moment_on_the_guest_μB": 0.06, "highest_filled_orbital": {"eV": 0.8, "percent_on_the_guest": 4}, "lowest_empty_orbital": {"eV": 5.85}}, "+2": {"is_settled": false, "nearest_atoms_Å": {"N": [2.58, 2.75, 2.76, 2.77, 2.79, 2.86, 2.92], "C": [2.63, 2.65, 3.12]}, "guest_off_its_site_Å": 2.3, "largest_move_of_a_host_atom_Å": 1.66, "the_cell's_moment_μB": 0, "highest_filled_orbital": {"percent_on_the_guest": 5}, "lowest_empty_orbital": {"eV": 5.72, "percent_on_the_guest": 9}}, "-1": {"is_settled": false, "nearest_atoms_Å": {"N": [2.34, 2.38, 2.78, 2.85], "C": [2.82, 2.84, 2.85]}, "guest_off_its_site_Å": 1.96, "largest_move_of_a_host_atom_Å": 1.75, "the_cell's_moment_μB": 1, "moment_on_the_guest_μB": 0.04, "highest_filled_orbital": {"eV": 0.92, "percent_on_the_guest": 3}, "lowest_empty_orbital": {"eV": 5.73, "percent_on_the_guest": 6}}, "-2": {"is_settled": false, "nearest_atoms_Å": {"N": [2.18, 2.44]}, "guest_off_its_site_Å": 1.86, "largest_move_of_a_host_atom_Å": 1.78, "the_cell's_moment_μB": 0, "highest_filled_orbital": {"eV": 2.41, "percent_on_the_guest": 4}, "lowest_empty_orbital": {"eV": 7.45, "percent_on_the_guest": 1}}}}}, "structure": {"host": {"relaxed_in": "r²SCAN", "relaxed_by": "our DFT code", "cell": {"a": 5.467, "b": 13.926, "c": 4.85}, "sites": [["Si", "8b", 0.097, 0.2023, 0], ["C", "4a", 0, 0, 0.0491], ["N", "8b", 0.0282, 0.0856, 0.0553], ["N", "8b", 0.1257, 0.228, 0.6543]], "starting_structure": "a calculated one from the Materials Project"}, "defect_in_r²SCAN": {"supercell_vectors_Å": [[10.935, 0.0, 0.0], [5.467, -6.963, -7.274], [5.467, 6.963, -7.274]], "the_16_nearest_atoms_from_the_guest_by_charge_Å": {"+4, not settled": [["C", 2.61, -0.37, -0.03], ["N", -0.63, 0.82, -2.44], ["C", -0.37, -0.33, 2.6], ["C", -0.43, -0.37, -2.6], ["N", -0.49, 0.87, 2.48], ["N", 2.55, 0.85, -0.01], ["N", 2.31, -1.54, 0.01], ["N", -0.2, -1.54, -2.38], ["N", -0.22, -1.51, 2.43], ["N", -0.95, 2.74, 0.51], ["N", -3.29, -0.25, -0.02], ["N", 0.35, -3.44, 0.48], ["Si", -0.86, 2.54, 2.26], ["N", -3.39, -1.35, -0.06], ["Si", 1.9, -3.19, -0.25], ["Si", -0.85, 2.5, -2.71]], "+3, not settled": [["C", 0.17, 0.12, 2.64], ["C", 0.13, 0.11, -2.65], ["N", -2.43, -1.07, -0.1], ["N", 2.54, -0.98, 0.0], ["N", 0.28, -1.08, -2.49], ["N", -0.07, 1.29, -2.45], ["N", 0.26, -1.08, 2.54], ["N", 0.05, 1.31, 2.46], ["N", -2.79, 0.04, 0.08], ["C", 2.91, 0.18, -0.01], ["N", 0.8, -2.96, 0.5], ["N", -0.47, 3.2, 0.51], ["N", 3.06, 1.37, 0.04], ["Si", 2.36, -2.67, -0.24], ["Si", 0.69, -2.73, 2.22], ["Si", -0.35, 2.97, 2.26]], "+2, not settled": [["N", -2.33, -1.0, -0.14], ["C", 0.32, -0.04, 2.65], ["C", 0.33, -0.03, -2.66], ["N", 0.2, 1.16, -2.5], ["N", 0.41, -1.23, -2.48], ["N", 0.41, -1.24, 2.48], ["N", 0.19, 1.16, 2.56], ["N", 2.6, -1.1, 0.0], ["N", -2.92, 0.04, -0.1], ["C", 3.03, 0.05, -0.02], ["N", -0.32, 2.97, 0.5], ["Si", -1.89, 2.66, -0.25], ["N", 0.97, -3.17, 0.51], ["N", 3.28, 1.22, 0.03], ["Si", -0.2, 2.81, 2.24], ["Si", 0.84, -2.89, 2.21]], "+1, not settled": [["N", -2.31, -0.65, -0.12], ["N", -2.52, 0.7, -0.27], ["C", 0.22, -0.01, 2.66], ["C", 0.27, 0.03, -2.69], ["N", 0.36, -1.16, -2.46], ["N", 0.39, -1.19, 2.49], ["N", 2.6, -1.07, -0.01], ["N", 0.03, 1.18, 2.6], ["N", 0.18, 1.23, -2.61], ["C", 2.97, 0.09, -0.04], ["N", -0.49, 2.92, 0.47], ["Si", -2.11, 2.41, -0.3], ["N", 0.91, -3.13, 0.49], ["N", 3.17, 1.28, 0.0], ["Si", -0.33, 2.82, 2.2], ["Si", 0.75, -2.85, 2.2]], "0, not settled": [["N", -2.3, -0.55, 0.05], ["N", -2.25, 0.85, -0.39], ["C", 0.38, 0.15, 2.66], ["N", 0.5, -1.0, -2.47], ["C", 0.44, 0.2, -2.7], ["N", 0.55, -1.04, 2.52], ["N", 2.74, -0.92, -0.02], ["N", 0.17, 1.34, 2.61], ["N", 0.37, 1.4, -2.67], ["C", 3.09, 0.25, -0.04], ["N", -0.35, 3.08, 0.46], ["N", 1.04, -2.96, 0.49], ["Si", -1.99, 2.48, -0.31], ["Si", -2.83, -2.12, -0.29], ["Si", 0.9, -2.7, 2.2], ["N", 3.31, 1.43, 0.0]], "-1, not settled": [["N", -0.04, 1.28, -1.97], ["N", -0.24, -2.28, -0.69], ["N", -2.55, -1.15, 0.21], ["C", -0.05, 0.01, 2.83], ["C", -2.8, 0.02, 0.4], ["C", 2.82, 0.15, 0.46], ["N", 2.49, 1.31, 0.58], ["N", 0.02, 1.22, 2.69], ["N", -0.12, -1.2, 2.78], ["N", 2.96, -1.04, 0.36], ["N", -2.9, 1.21, 0.63], ["Si", -1.98, -2.83, 0.08], ["N", 0.64, 3.27, 0.96], ["Si", 0.52, 2.84, -2.21], ["Si", 2.19, 2.97, 0.25], ["N", -0.85, -3.53, 1.23]], "-2, not settled": [["N", 0.14, 1.09, -1.9], ["N", -0.27, -2.35, -0.58], ["C", -2.82, -0.03, 0.5], ["N", -2.58, -1.2, 0.3], ["C", 2.81, 0.11, 0.57], ["N", 2.51, 1.28, 0.72], ["C", -0.06, -0.03, 2.92], ["N", 0.01, 1.18, 2.79], ["N", -0.14, -1.24, 2.91], ["N", 2.96, -1.07, 0.47], ["N", -2.93, 1.16, 0.74], ["Si", 0.49, 2.64, -2.1], ["N", 0.64, 3.25, 1.06], ["Si", -1.98, -2.88, 0.18], ["Si", 2.18, 2.93, 0.34], ["Si", -0.55, -3.28, -1.97]]}}}, "notes": {"on all the methods": ["Charges from +4 to −2 were calculated, in a supercell of 84 atoms whose images lie 10.9 Å apart. There, at one mean-value k-point, away from Γ, VASP relaxed 37 defect structures with PBEsol, and then, with r²SCAN, the best at each charge that the defect held. A relaxation stops, often at its first step in the second functional, once it is predicted to gain under 4 meV more in the first or 8 meV in the second (16 after its first step), and that gain is counted. One that runs out of steps may have up to 50 meV left. The size correction (after Kumagai and Oba) uses a static permittivity of 5.0 to 8.9 by axis.", "At a charge of −2 at least one starting structure didn't settle, or moved atoms too far out for this cell, and is left out.", "Only the nearest neighbours are listed, so longer bonds may be left out.", "Every value leaves out spin–orbit coupling, which in r²SCAN hardly changes the host's gap.", "The host was relaxed with its symmetry kept. On a coarser k-mesh that both codes took, VASP's gap with the supercell's PAW files differs from our DFT code's in HSE06 by +0.001 eV (+0.0%), and in DD-RSH-CAM by +0.026 eV (+0.4%).", "DD-RSH-CAM's share of exact exchange comes from the electronic permittivity in r²SCAN, and wasn't made self-consistent. Fitted to the screening in the random-phase approximation on r²SCAN's bands, its inverse range is 1.31 Å⁻¹.", "The search can miss a lower structure. In the quickest 59 settled defects of a random sample, twelve further random starting structures at each charge that they held lowered the least energy at some Fermi level by over 0.1 eV in 8, in r²SCAN's first supercell, and by up to 1.3 eV (26% of that gap). This record's search had no such random structures.", "To scale any error here, 0.1 eV is 1.7% of this crystal's gap in HSE06. The tests and other runs of ours that the methods' notes cite mostly used earlier builds of the programs."], "on r²SCAN": ["The band edges are HSE06's, by our DFT code, 5.8 eV apart, with the top placed by VASP. Aligned by the mean electrostatic potential, HSE06's valence-band top lies 0.61 eV below r²SCAN's, and its conduction-band bottom 0.23 eV above r²SCAN's, whose gap is 4.94 eV with the supercell's settings. Unless it is said below, a deep level stays put while those edges move, so its depth changes by that edge's shift.", "The defect's levels aren't settled, since at a charge of −2 a rearrangement reached the far half of the cell. Started from the same rearrangement, the perfect supercell gains nothing that matters in PBEsol, so the rearrangement is the defect's own, and reaches too far for this cell.", "The study goes on without counting those runs of the defect, so none of the numbers below is settled.", "At a charge of −2, it has 2 N at 2.19 to 2.43 Å, where C had 2 N at 1.20 Å, and lies 1.9 Å off the site, and one N atom has moved 1.7 Å away from the defect's site. At a charge of −1, with one unpaired electron and 86% of the atoms' spin on one N, it has 3 N at 2.35 to 2.80 Å and 3 C at 2.83 to 2.86 Å, where C had 2 N at 1.20 Å, and lies 2.0 Å off the site, and one N atom has moved 1.7 Å away from the defect's site. At a charge of 0, it has 4 N at 2.36 to 2.78 Å and 2 C at 2.69 to 2.74 Å, where C had 2 N at 1.20 Å, and lies 2.4 Å off the site, and two N have formed a bond of 1.47 Å. At a charge of +1, with one unpaired electron and 91% of the atoms' spin on two N, it has 7 N at 2.40 to 2.89 Å and 2 C at 2.67 to 2.71 Å, where C had 2 N at 1.20 Å, and lies 2.5 Å off the site, and two N have formed a bond of 1.37 Å. At a charge of +2, it has 8 N at 2.54 to 3.03 Å and 3 C at 2.67 to 3.03 Å, where C had 2 N at 1.20 Å, and lies 2.4 Å off the site, and one N atom has moved 1.3 Å off its site, and two N have formed a bond of 1.20 Å.", "Formation energy, not settled: 6.00 eV with the Fermi level in mid-gap (−0.95 eV at the valence-band top and 1.78 eV at the conduction-band bottom), with chemical potentials, counted from the elements at 0 K, of −3.89 eV for Sr and 0.00 eV for C, in equilibrium with elemental C and solid SrCN₂ from the Materials Project. By these energies the crystal can't form from N₂ at 1000 K and 1 bar (−1.03 eV for N), so, of the growths that its competing phases allow, the one that needs the least of that gas is taken, whether or not it is the best. Where the energy is below zero, the defect would form until it had moved the Fermi level. These energies put the crystal 82 meV per atom above its competing phases of other formulas, so it is taken as level with them, which narrows the chemical potentials' range or fixes them.", "At a charge of 0 the defect can capture a hole from the valence-band top, which frees 2.91 eV. Its luminescence isn't settled, since its levels aren't, so these numbers are only for information. The atoms then move, by 2.3 amu^½ Å in mass-weighted distance, and give 1.10 eV to phonons, so the emission peaks at 1.81 eV. Of that relaxation, 0.27 eV is the correction for the cell's size, mostly for the ions' polarisation beyond it. The motion and its forces are only those within the cell. By the forces that set off that motion, the phonons' mean energy is 105 meV, and so the Huang–Rhys factor is 11. That makes the band 0.80 eV wide at half its height in the cold, and 0.81 eV at 300 K. The two states' parabolas cross 0.74 eV up, which is the classical barrier to capture without light. Any error in HSE06's gap passes into these energies.", "These further numbers aren't settled. Another state at a charge of −2 isn't counted, since a rearrangement reached the far half of the cell.", "The chemical potentials rest on energies at 0 K in r²SCAN, by our DFT code, of the elements, the host and any competing phases, each relaxed within its symmetry and searched for lower magnetic states in small cells. Those phases were picked from lists of known and predicted crystals by earlier calculations and learned potentials' estimates, so one may have been missed. Unmeasured cells that seem to be only the host with a little of the guest weren't counted.", "The formation energy depends only on the difference between the two chemical potentials, and other pairs may give the same.", "At a charge of −1, 0, +1 and +2 it has moved so far that it is really an interstitial beside a vacancy.", "This Sr has no valence electron left to give once the defect's charge is −2, so at 0 and +2 the further holes are on the host's atoms."], "on HSE06": ["The defect's levels aren't settled, since at a charge of −2 a rearrangement reached the far half of the cell. Started from the same rearrangement, the perfect supercell gains nothing that matters in PBEsol, so the rearrangement is the defect's own, and reaches too far for this cell. The study goes on without counting those runs of the defect, so none of the numbers below is settled.", "Our DFT code then relaxed the perfect cell and eight of the defect's structures in HSE06, on the same lattice. The perfect cell's atoms moved by up to 0.01 Å, which gained 0.07 eV, and the defect's structures were given the same moves beforehand. The valence-band top and the gap of 5.78 eV are HSE06's by our DFT code for the crystal's own cell, whose atoms were relaxed likewise, but on a k-mesh and with its symmetry kept. That widened the gap by 0.01 eV.", "At each structure's end our DFT code searched for a lower electronic state, with the net spin free. The atoms were held in that search, so it can miss a state that is lower only once they have moved. At a charge of +2 the state that counts is that search's, with opposed moments and no net spin, and lies 0.14 eV below the state with no net spin from which the search began, which is part of its gain on relaxing.", "At a charge of −2, it has 2 N at 2.20 to 2.43 Å, where C had 2 N at 1.20 Å, and lies 1.9 Å off the site, and one N atom has moved 1.7 Å away from the defect's site. At a charge of −1, with one unpaired electron and 79% of the atoms' spin on one N, it has 3 N at 2.34 to 2.80 Å and 3 C at 2.83 to 2.86 Å, where C had 2 N at 1.20 Å, and lies 2.0 Å off the site, and one N atom has moved 1.7 Å away from the defect's site. At a charge of 0, it has 4 N at 2.34 to 2.76 Å and 2 C at 2.67 to 2.72 Å, where C had 2 N at 1.20 Å, and lies 2.4 Å off the site, and two N have formed a bond of 1.46 Å. At a charge of +1, with one unpaired electron and 80% of the atoms' spin on two N, it has 7 N at 2.38 to 2.87 Å and 2 C at 2.65 to 2.68 Å, where C had 2 N at 1.20 Å, and lies 2.5 Å off the site, and two N have formed a bond of 1.36 Å. At a charge of +2, it has 8 N at 2.58 to 3.14 Å and 3 C at 2.64 to 3.06 Å, where C had 2 N at 1.20 Å, and lies 2.4 Å off the site, and one N atom has moved 1.5 Å off its site, and two N have formed a bond of 1.17 Å.", "The defect's own relaxation in HSE06 gained 0.08 eV at +4, 0.02 eV at +3, 0.16 eV at +2, 0.02 eV at +1, 0.02 eV at 0, 0.03 eV at −1 and 0.03 eV at −2.", "At a charge of 0 the defect can capture a hole from the valence-band top, which frees 2.89 eV. Its luminescence isn't settled, since its levels aren't, so these numbers are only for information. The atoms then move, by 2.4 amu^½ Å in mass-weighted distance, and give 1.11 eV to phonons, so the emission peaks at 1.78 eV. Of that relaxation, 0.27 eV is the correction for the cell's size, mostly for the ions' polarisation beyond it. The motion and its forces are only those within the cell. By the forces that set off that motion, the phonons' mean energy is 111 meV, and so the Huang–Rhys factor is 10.0. That makes the band 0.83 eV wide at half its height in the cold, and 0.84 eV at 300 K. The two states' parabolas cross 0.71 eV up, which is the classical barrier to capture without light. Any error in HSE06's gap passes into these energies.", "These further numbers aren't settled. Another state at a charge of −2 isn't counted, since a rearrangement reached the far half of the cell before the hybrid's own relaxation. If it is counted, then by HSE06's own states, at +4, +3, +2, +1, 0, −1 and −2, (0/−2) lies 2.64 eV below the conduction-band bottom.", "At a charge of −1, 0, +1 and +2 it has moved so far that it is really an interstitial beside a vacancy.", "This Sr has no valence electron left to give once the defect's charge is −2, so at 0 and +2 the further holes are on the host's atoms."], "on DD-RSH-CAM": ["The defect's levels aren't settled, since at a charge of −2 a rearrangement reached the far half of the cell. Started from the same rearrangement, the perfect supercell gains nothing that matters in PBEsol, so the rearrangement is the defect's own, and reaches too far for this cell. The study goes on without counting those runs of the defect, so none of the numbers below is settled.", "Our DFT code then relaxed the perfect cell and eight of the defect's structures in DD-RSH-CAM, on the same lattice. The perfect cell's atoms moved by up to 0.05 Å, which gained 0.36 eV, and the defect's structures were given the same moves beforehand. The valence-band top and the gap of 7.46 eV are DD-RSH-CAM's by our DFT code for the crystal's own cell, whose atoms were relaxed likewise, but on a k-mesh and with its symmetry kept. That widened the gap by 0.04 eV. DD-RSH-CAM's share of exact exchange falls from 100% at short range to 30% at long range, which is the inverse of the crystal's electronic permittivity, and is half way between at 0.4 Å.", "At each structure's end our DFT code searched for a lower electronic state, with the net spin free. The atoms were held in that search, so it can miss a state that is lower only once they have moved. At a charge of +2 the state that counts is that search's, with opposed moments and no net spin, and lies 0.56 eV below the state with no net spin from which the search began, which is part of its gain on relaxing.", "It takes more than one electron at once (negative U), and there the charge +1 lies 0.24 eV higher and 0 lies 0.39 eV higher. (−1/−2) lies 4.94 eV above the valence-band top and 2.52 eV below the conduction-band bottom.", "That puts (+4/+3) 5.32 eV, (+3/+2) 4.29 eV, (+2/+1) 3.64 eV, (+1/0) 2.86 eV, (0/−1) 2.21 eV and (−1/−2) 2.03 eV below HSE06's conduction-band bottom.", "At a charge of −2, it has 2 N at 2.18 to 2.44 Å, where C had 2 N at 1.19 Å, and lies 1.9 Å off the site, and one N atom has moved 1.8 Å away from the defect's site. At a charge of −1, with one unpaired electron and 81% of the atoms' spin on one N, it has 3 N at 2.34 to 2.78 Å and 3 C at 2.82 to 2.85 Å, where C had 2 N at 1.19 Å, and lies 2.0 Å off the site, and one N atom has moved 1.8 Å away from the defect's site. At a charge of +2, it has 7 N at 2.58 to 2.92 Å and 3 C at 2.63 to 3.12 Å, where C had 2 N at 1.19 Å, and lies 2.3 Å off the site, and one N atom has moved 1.7 Å off its site, and two N have formed a bond of 1.16 Å. At a charge of +3, with one unpaired electron and 82% of the atoms' spin on two N, it has 8 N at 2.60 to 2.97 Å and 3 C at 2.62 to 2.99 Å, where C had 2 N at 1.19 Å, and lies 2.5 Å off the site, and one N atom has moved 1.5 Å off its site, and two N have formed a bond of 1.16 Å. At a charge of +4, it has 7 N at 2.59 to 2.94 Å and 3 C at 2.60 to 2.65 Å, where C had 2 N at 1.19 Å (of which 2 N are now 3.17 to 3.61 Å away), and lies 3.1 Å off the site, and one N atom has moved 1.1 Å towards the defect's site, and two N have formed a bond of 1.07 Å.", "The defect's own relaxation in DD-RSH-CAM gained 0.17 eV at +4, 0.16 eV at +3, 0.69 eV at +2, 0.11 eV at +1, 0.10 eV at 0, 0.24 eV at −1 and 0.25 eV at −2.", "At a charge of 0 the defect can capture an electron from the conduction-band bottom, which frees 4.03 eV. Its luminescence isn't settled, since a carrier has a wide orbital, which in so small a cell gains too much by exchange with itself, so these numbers are only for information. The atoms then rearrange, by 18.7 amu^½ Å in mass-weighted distance, and give 3.67 eV to phonons, so the emission peaks at 0.36 eV. Of that relaxation, 0.39 eV is the correction for the cell's size, mostly for the ions' polarisation beyond it. The motion and its forces are only those within the cell. An atom moves by 1.5 Å or more, even to the nearest copy of the final structure. By the forces that set off that motion, the phonons' mean energy is 40 meV, and so the Huang–Rhys factor is 92. That makes the band 0.90 eV wide at half its height in the cold, and 1.12 eV at 300 K. The two states' parabolas cross 0.01 eV up, which is the classical barrier to capture without light. Any error in DD-RSH-CAM's gap passes into these energies. This capture is at the level (0/−1), 3.43 eV above the valence-band top and 4.03 eV below the conduction-band bottom. That isn't among the levels above, since the state at a charge of 0 misses being stable by 0.39 eV where it comes nearest. In that state, it has 4 N at 2.33 to 2.74 Å and 2 C at 2.66 to 2.71 Å, where C had 2 N at 1.19 Å, and lies 2.4 Å off the site, and two N have formed a bond of 1.47 Å.", "These further numbers aren't settled. Another state at a charge of −2 isn't counted, since a rearrangement reached the far half of the cell before the hybrid's own relaxation. If it is counted, then by DD-RSH-CAM's own states, at +4, +3, +2, +1, 0, −1 and −2, (+2/−2) lies 3.64 eV below the conduction-band bottom.", "At a charge of −1, +2, +3 and +4 it has moved so far that it is really an interstitial beside a vacancy.", "This Sr has no valence electron left to give once the defect's charge is −2, so at +2 and +4 the further holes are on the host's atoms."]}, "run_times": ["HSE06 single point, with a search for lower states, in our DFT code, 2 runs (84 atoms): 262 to 325 s each on 8 vCPUs (AMD EPYC, Intel Xeon).", "HSE06 relaxation, with a search for lower states, in our DFT code, 9 runs (84 atoms): 236 to 1,993 s each on 8 vCPUs (AMD EPYC, Intel Xeon).", "HSE06 band edges of the host in our DFT code (14 atoms): 15 s on 16 vCPUs (AMD EPYC).", "HSE06 relaxation of the host's own cell in our DFT code (14 atoms): 46 s on 8 vCPUs (Intel Xeon).", "HSE06 band edges of the host in our DFT code (14 atoms): 40 s on 8 vCPUs (AMD EPYC).", "DD-RSH-CAM single point, with a search for lower states, in our DFT code, 2 runs (84 atoms): 283 to 810 s each on 8 vCPUs (AMD EPYC, Intel Xeon).", "DD-RSH-CAM relaxation, with a search for lower states, in our DFT code, 11 runs (84 atoms): 471 to 4,793 s each on 8 vCPUs (AMD EPYC, Intel Xeon).", "DD-RSH-CAM band edges of the host in our DFT code (14 atoms): 22 s on 16 vCPUs (AMD EPYC).", "DD-RSH-CAM relaxation of the host's own cell in our DFT code (14 atoms): 86 s on 8 vCPUs (AMD EPYC).", "DD-RSH-CAM band edges of the host in our DFT code (14 atoms): 120 s on 8 vCPUs (Intel Xeon)."]}